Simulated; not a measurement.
{"formula": "LiAlO2", "space_group": "P4_12_12", "property": "relaxed structure and ground state", "method": {"name": "HSEsol", "program": "dft", "in_general": "The crystal is relaxed with density functional theory in a plane-wave PAW code, using HSEsol, a hybrid of PBEsol with a quarter of exact exchange at short range, with spin. DFT starts from a learned potential's guess (PET-MAD or PET-OMat) where that lies near the starting structure, and from the starting structure too where the guess goes far. A few collinear magnetic orders are tried wherever a moment survives, and the relaxation keeps the starting symmetry unless such an order lowers it. All this is at 0 K, for perfectly ordered crystals, without zero-point energy, spin–orbit coupling, a Hubbard U or long-range dispersion forces. Here r²SCAN relaxes each crystal first and searches its magnetic orders. HSEsol then relaxes it again on a coarser k-mesh, and its energy is corrected to the usual mesh by the change that r²SCAN shows between the two. In HSE06, where we tested it, that leaves an error of about 2 meV per atom in an insulator, and up to 20 in a metal. Where both functionals give a crystal no moments and a gap of over 0.15 eV, and r²SCAN shows that the coarser mesh displaces its structure, that is corrected in the same way.", "caveats": ["HSEsol keeps HSE06's screening length, which HSE06's authors chose partly by its agreement with 13 solids' measured band gaps, and this crystal may have been among them."]}, "values": {"volume_Å3_per_atom": 10.21, "density_g_per_cm3": 2.68, "formation_energy_eV_per_atom": -2.885, "band_gap_eV": 6.53, "least_direct_gap_eV": 6.53, "magnetic_order": "none"}, "structure": {"cell": {"a": 5.131, "c": 6.205}, "sites": [["Li", "4a", 0.1863, 0.1863, 0], ["Al", "4a", 0.8247, 0.8247, 0], ["O", "8b", 0.1651, 0.7924, 0.9789]], "relaxed_in": "HSEsol", "starting_structure": "a measured one from the Crystallography Open Database", "before_relaxation": {"space_group": "P4_12_12", "cell": {"a": 5.159, "c": 6.27}, "sites": [["Li", "4a", 0.1864, 0.1864, 0], ["Al", "4a", 0.8261, 0.8261, 0], ["O", "8b", 0.1631, 0.7903, 0.9774]]}}, "measured": ["Measured at 345 K: a = 5.159 Å and c = 6.270 Å (Wiedemann et al., Chemistry of Materials, 2016; COD 4002659). The relaxed volume is 2.1% smaller. In the measured cell, the relaxed fractional coordinates put every atom within 0.02 Å of its measured place."], "notes_on_the_results": {"notes": ["Relaxed LiAlO₂: space group P4_12_12, 16 atoms in the primitive cell, 10.21 Å³ per atom, 2.68 g/cm³", "Neighbours: Li has 4 O (2 at 1.93 and 2 at 2.03 Å) [LiO₄, with angles of 84, 111 and 123°]. Al has 4 O (2 at 1.75 and 2 at 1.76 Å) [AlO₄ tetrahedron, angles 101 to 112°]. O has 2 Al at 1.75 and 1.76 Å and 2 Li at 1.93 and 2.03 Å. The shortest Li–Al distance is 2.62 Å, Li–Li 3.07 Å and Al–Al 3.09 Å.", "Formation energy: −2.885 eV per atom, from bcc Li (space group Im-3m), fcc Al (space group Fm-3m) and O₂ molecules.", "Magnetism: no moments.", "r²SCAN had relaxed the crystal to 10.39 Å³ per atom.", "Band gap (HSEsol): 6.53 eV, direct, at Γ. On this structure r²SCAN's gap is 5.61 eV, and direct."]}, "run_times": {"this_calculation": ["r²SCAN single point, 4 runs (16 atoms): from 3 s (3×3×3 k-mesh) to 19 s (64 k-points, spin-polarised) on 4 vCPUs, summing to 43 s.", "r²SCAN relaxation (16 atoms, 64 k-points, 4 steps): 13 s on 4 vCPUs (Intel Xeon).", "HSEsol relaxation (16 atoms, 3×3×3 k-mesh, 4 steps): 80 s on 16 vCPUs (Intel Xeon).", "r²SCAN single point with band energies, 2 runs (16 atoms, 64 k-points): 5 s (bands at 3 k-points) and 25 s (bands at 58 k-points) on 4 vCPUs (Intel Xeon).", "HSEsol single point (16 atoms, 32 k-points): 8 s on 16 vCPUs (AMD EPYC).", "Together these used 29 vCPU-minutes."]}}